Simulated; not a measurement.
{"formula": "AgSnO(PO4)", "space_group": "C2/c", "property": "point defect", "of": {"defect": "Cl on O's site", "site": ["O", "4e", 0, 0.0827, 0.25]}, "method": {"name": "r²SCAN supercell at one k-point, searched from several starting structures in PBEsol, relaxed in VASP, given its energies by single points in our DFT code, corrected for its size, and set against HSE06's band edges", "program": "VASP 6.6.1 for the supercells' structures, with our DFT code for their energies, our DFT code for the band edges and the permittivity, and pydefect 0.10.1 for the correction", "known_error": "Twenty donors' levels were 0.15 eV from measured ones on average, but the seven deeper than 0.1 eV were 0.4 off and the worst 1.4; formation energies were 0.5 eV off for Schottky and Frenkel pairs, nearly all in halides, and a like calculation of neutral oxygen vacancies was 0.8 eV off. All those tests but the oxygen vacancies' had VASP's energies for the supercells, and not our DFT code's. The cells weren't relaxed again in our DFT code, which would usually change the energies only slightly."}, "notes": ["The remaining notes are on the crystal's structure and ground state.", "r²SCAN puts Cu's and Ag's filled d levels too high, so such a compound's gap is typically 0.8 to 1.5 eV too narrow, and can close."], "caution": "Some of these results are doubtful; see the notes after them.", "structure": {"cell": {"a": 6.944, "b": 8.795, "c": 7.253, "beta": 116.1}, "sites": [["Ag", "4e", 0, 0.3363, 0.25], ["Sn", "4a", 0, 0, 0], ["P", "4e", 0, 0.6818, 0.25], ["O", "4e", 0, 0.0827, 0.25], ["O", "8f", 0.0905, 0.2173, 0.6317], ["O", "8f", 0.1779, 0.4233, 0.9006]], "relaxed_in": "r²SCAN", "starting_structure": "a calculated one from the Alexandria database"}, "values": {"host_band_gap_eV": 3.19, "stable_charges": [1, 0], "further_charges_may_be_stable": true, "transition_levels": [{"charges": "+1/0", "above_valence_band_eV": null, "below_conduction_band_eV": null}], "formation_energy_with_fermi_level_at_valence_band_top_eV": {"+1": 1.3, "0": null, "-1": 7.26}, "formation_energy_with_fermi_level_in_mid_gap_eV": 2.9, "growth_for_these_energies": {"chemical_potentials_from_elements_at_0_K_eV": {"Cl": -1.28, "O": -0.89}, "in_equilibrium_with": ["the phases into which the crystal would decompose, in its place", "elemental Ag", "solid SnO₂ from the Materials Project", "solid Ag₃PO₄ (structure by analogy)", "solid AgSn₂(PO₄)₃ (structure by analogy)", "solid AgCl from the Materials Project"]}, "unpaired_electrons": {"+1": 0, "0": 1}}, "ground_state": {"method": "r²SCAN", "program": "our DFT code", "energy_above_hull_meV_per_atom": 30, "magnetic_order": "none"}, "notes_on_the_results": {"notes": ["Charges from +1 to −1 were calculated, in a supercell of 80 atoms whose images lie 10.3 Å apart. There, at one mean-value k-point, away from Γ, VASP relaxed 13 defect structures with PBEsol, and then, with r²SCAN, the best at each charge that the defect held. A relaxation stops, often at its first step in the second functional, once it is predicted to gain under 4 meV more in the first or 8 meV in the second, and that gain is counted. One that runs out of steps may have up to 50 meV left. The size correction (after Kumagai and Oba) uses a static permittivity of 8.1 to 11.5 by axis. Of three sites it is on the one that is lowest at a charge of +1, by 0.28 and 0.46 eV in PBEsol. Its other charges were started only there, and on another site its levels may differ.", "Aligned by the mean electrostatic potential, HSE06's valence-band top lies 0.94 eV below r²SCAN's, and its conduction-band bottom 0.35 eV above r²SCAN's, whose gap is 1.91 eV with the supercell's settings. These values leave out spin–orbit coupling, which narrows the ground state's gap by 0.06 eV. Unless it is said below, a deep level stays put while those edges move, so its depth changes by that edge's shift.", "The formation energies and levels are from single points in our DFT code with r²SCAN, at the same k-point, on the structures that VASP relaxed: the perfect cell's and the defect's at charges of +1 and −1, and also as the trapped electron distorts it. The elements' energies are our DFT code's too, as the chemical potentials are. The structures, the spins, the orbitals that decide which states count and the relaxation that follows a capture are VASP's. So are r²SCAN's own gap and band edges above.", "It isn't known whether the defect can turn negative.", "At a charge of +1, it has 2 Sn at 2.40 Å, 1 Ag at 2.46 Å and 3 O at 2.80 to 2.89 Å, where O had 2 Sn at 1.95 Å, 1 Ag at 2.23 Å and 2 O at 2.82 Å, and lies 0.4 Å off the site, and one Ag atom has moved 1.1 Å off its site. At a charge of 0 the defect has the localised electron. 42% of its orbital is on one Sn, with 11% on one Cl and 15% in all on two O nearby. The Sn's 5 bonds to O, of 1.91 to 2.14 Å, lengthen by between 0.04 and 0.20 Å, and its bond to Cl, of 2.39 Å, lengthens by 0.18 Å.", "At a charge of −1 it or the atoms near it can rearrange, but the best such structure that was found misses being stable by 0.15 eV where it comes nearest: it has 2 Sn at 2.37 to 2.72 Å, 1 Ag at 2.45 Å and 3 O at 2.81 to 2.87 Å, where O had 2 Sn at 1.95 Å, 1 Ag at 2.23 Å and 2 O at 2.82 Å, and lies 0.8 Å off the site, and one Ag atom has moved 1.4 Å away from the defect's site.", "By these energies the crystal can't form from O₂ at 1000 K and 1 bar (−1.10 eV for O), so, of the growths that its competing phases allow, the one that needs the least of that gas is taken, whether or not it is the best. These energies put the crystal 30 meV per atom above its competing phases of other formulas, so it is taken as level with them, which narrows the chemical potentials' range or fixes them.", "The following capture's numbers are only for information, and aren't settled, since the energy of one of its two charges isn't. At a charge of 0 the defect can capture a hole from the valence-band top, which frees 2.62 eV. The atoms then move, by 4.2 amu^½ Å in mass-weighted distance, and give 1.27 eV to phonons, so the emission peaks at 1.36 eV. Of that relaxation, 0.36 eV is the correction for the cell's size, mostly for the ions' polarisation beyond it. The motion and its forces are only those within the cell. By the forces that set off that motion, the phonons' mean energy is 61 meV, and so the Huang–Rhys factor is 21. That makes the band 0.65 eV wide at half its height in the cold, and 0.72 eV at 300 K. The two states' parabolas cross 0.36 eV up, which is the classical barrier to capture without light. Any error in HSE06's gap passes into these energies.", "At a charge of 0 the electron is loosely trapped. In our tests such ones came out up to 1.1 eV deeper than in HSE06, so that charge's energy and levels aren't settled.", "These numbers aren't settled, and are only for information. With the Fermi level at the valence-band top, the formation energy came out at 3.92 eV at a charge of 0. A localised carrier's energy is from an orbital of the distorted cell without it, and moves with its band edge from r²SCAN to HSE06. Counted from the valence-band top, the runs put the level (+1/0) at 2.62 eV.", "The supercell's shape and volume were held, and the strain around this Cl reaches its images, so the formation energies may be too high or too low.", "Only the nearest neighbours are listed, so longer bonds may be left out. HSE06 often makes so wide a gap too narrow, by a few tenths of an eV or, in the widest, by over 2 eV, so levels may lie further from one edge or both than is given, and one just inside the true gap may be missed. The edges' error also passes into the formation energies of charged states, and of those with a shallow or localised carrier."]}, "run_times": {"this_property": ["Our DFT code, r²SCAN single point (16 atoms, 48 k-points): 16 s on 4 vCPUs (Intel Xeon).", "Our DFT code, HSE06 single point with band energies (16 atoms, 48 k-points, bands at 2 k-points): 29 s on 16 vCPUs (AMD EPYC).", "Our DFT code, r²SCAN single point with band energies (16 atoms, 100 k-points, bands at 4 k-points): 20 s on 4 vCPUs (Intel Xeon).", "Our DFT code, r²SCAN DFPT Γ-point phonons, permittivity and Born charges with their ground state (16 atoms, 84 k-points, further k-points of its own for the field's response): 1.9 min on 16 vCPUs (Intel Xeon).", "pydefect, finite-size charge corrections, 17 runs: 2 to 3 s each on 4 vCPUs (AMD EPYC), summing to 50 s.", "Our DFT code, r²SCAN single point, 4 runs (80 atoms, 1 k-point): from 25 s to 53 s (charged cell) on 4 vCPUs (Intel Xeon), summing to 3.0 min.", "Our DFT code, r²SCAN single point with band energies (16 atoms, 100 k-points, bands at 15 k-points): 17 s on 4 vCPUs (Intel Xeon).", "Its runs, timed or not, include those on the perfect crystal, and any on an element, but not those behind its hull of competing phases."]}}